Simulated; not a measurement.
{"formula": "CsAgTeS3", "space_group": "P2_1/c", "property": "electric field gradients and quadrupole couplings", "method": {"name": "r²SCAN+rVV10", "program": "dft", "known_error": "In our tests on 74 crystals, 83 quadrupole couplings of various elements lay typically 10% from the measured ones, and within 25% four times in five, though small ones can be far off."}, "notes": ["The gradients are for atoms at rest. Vzz is the tensor's principal value of largest size. A coupling is the size of eQVzz/h, for the isotope's tabulated quadrupole moment Q (Stone, IAEA, INDC(NDS)-0833, 2021). A site's number counts its element's sites in the structure's order.", "Spin–orbit coupling is left out, which can move the gradients at and beside Te. In our tests it moved some heavy elements' by next to nothing, and Bi's in Bi₂Se₃ by over half.", "The remaining notes are on the crystal's structure and ground state.", "r²SCAN+rVV10 puts Cu's and Ag's filled d levels too high, so such a compound's gap is typically 0.6 to 1.1 eV too narrow, and can close."], "values": {"sites": {"Cs": {"Vzz_1e21_V_per_m2": -7.09, "asymmetry": 0.57, "isotope": "133Cs", "quadrupole_coupling_size_MHz": 0.588, "highest_NQR_line_MHz": 0.122}, "Ag": {"Vzz_1e21_V_per_m2": -1.64, "asymmetry": 0.52}, "Te": {"Vzz_1e21_V_per_m2": -35.4, "asymmetry": 0.05}, "S1": {"Vzz_1e21_V_per_m2": 18.1, "asymmetry": 0.4, "Vzz_axis": "towards a neighbouring Te", "isotope": "33S", "quadrupole_coupling_size_MHz": 30.3, "highest_NQR_line_MHz": 15.6}, "S2": {"Vzz_1e21_V_per_m2": 18.3, "asymmetry": 0.43, "Vzz_axis": "towards a neighbouring Te", "isotope": "33S", "quadrupole_coupling_size_MHz": 30.8, "highest_NQR_line_MHz": 15.8}, "S3": {"Vzz_1e21_V_per_m2": 17.0, "asymmetry": 0.17, "Vzz_axis": "towards a neighbouring Te", "isotope": "33S", "quadrupole_coupling_size_MHz": 28.5, "highest_NQR_line_MHz": 14.3}}}, "structure": {"cell": {"a": 7.827, "b": 10.795, "c": 8.571, "beta": 106.09}, "sites": [["Cs", "4e", 0.0099, 0.2329, 0.3824], ["Ag", "4e", 0.4248, 0.7464, 0.4787], ["Te", "4e", 0.42, 0.0074, 0.2289], ["S", "4e", 0.2433, 0.5532, 0.9012], ["S", "4e", 0.2431, 0.5461, 0.4661], ["S", "4e", 0.3772, 0.2269, 0.2223]], "relaxed_in": "r²SCAN+rVV10", "starting_structure": "a calculated one from the Materials Cloud three-dimensional crystals database, as copied in the data set Massive Atomic Diversity"}, "ground_state": {"method": "r²SCAN+rVV10", "program": "dft", "energy_above_hull_meV_per_atom": 0, "magnetic_order": "none"}, "notes_on_the_results": {"notes": ["By Löwdin's projections, S1's p orbital along the axis of Vzz holds 1.22 electrons, and the two across it 1.73 each on average; S2's p orbital along the axis of Vzz holds 1.20 electrons, and the two across it 1.73 each on average; S3's p orbital along the axis of Vzz holds 1.23 electrons, and the two across it 1.73 each on average. These counts move charge from anions to cations, so they compare only between sites with like neighbours, and to about 0.03 electron. In our tests such counts followed large changes of a gradient, but not always those of about 10%."]}, "run_times": {"this_property": ["r²SCAN+rVV10 single point with electric field gradients (24 atoms, 60 k-points): 17 s on 16 vCPUs (AMD EPYC).", "r²SCAN+rVV10 single point (24 atoms, 60 k-points): 47 s on 16 vCPUs (AMD EPYC).", "Together these used 17 vCPU-minutes."]}}